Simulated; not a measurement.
{"material": "amorphous Sn₇₂Si₁₉In₉ oxide", "family": "amorphous oxide semiconductors", "design": {"base": "Sn", "second": "In", "second_percent": 9, "third": "Si", "third_percent": 19, "fourth": null, "fourth_percent": 0}, "nominal_atomic_percent": {"In": 3.05, "O": 66.16, "Si": 6.43, "Sn": 24.37}, "method": "One cell of this glass, which learned potentials quenched from the melt and DFT then relaxed. One cell's values scatter about the glass's. Springs kept the hot anions from pairing. So fast a quench leaves more disorder than a real glass has, and the composition may really crystallise or unmix. VASP then calculated the cells in r²SCAN+rVV10 at one k-point, without spin. A cell counts as relaxed if no force is over 0.15 eV/Å. A learned potential proposes how the ions follow a strain or a field, and directions in which it slides are pinned. That can leave one cell's modulus a fifth too high. The moduli are Voigt's averages, an upper bound. Neighbours are counted within 1.32 times the cation's usual distance to its three nearest anions, and their means are over the cations. The mean bond length averages each kind of bond's median. The formation energy is from the elements' crystals and molecules, whose runs had their own cutoff and k-meshes, with no correction. The electrons' responses are plain r²SCAN's. The spectrum is of independent electrons on a finer mesh, with the empty bands raised by HSE06's shift. Tauc's line is fitted where α is 30,000 to 200,000 per cm, and no gap is given where it ends well below the cells' lowest transitions. The index is at 633 nm, from ε∞ in a finite field, with that spectrum's dispersion.", "check_against_measurements": {"summary": "Against measurements on dense films and bulk glasses of oxides and oxynitrides, this method's mean error, and its root-mean-square error in a change, were: density 1% low and 5% (45 cases); Young's modulus 18% low and 21% (29 cases); index 1% high and 3% (34 cases); dielectric constant κ 3% low and 37% (76 cases); Tauc gap 13% low and 23% (31 cases, and 1 with no value). Over amorphous materials of all sorts, they were 1% high and 2% for 50 bond lengths, and 1% high and 13% for 53 coordination numbers. No formation energy or thermal conductivity was compared.", "properties": {"density": {"bar": "met", "least_change_taken_as_resolved": "12%"}, "Young's modulus": {"bar": "missed, with an error in a change of 21% (23% among films), against a bar of 11% and 64% for predicting no change", "least_change_taken_as_resolved": "26%"}, "refractive index": {"bar": "missed, with an error in a change of 4.1% among films, against a bar of 3.5% and 19% for predicting no change", "least_change_taken_as_resolved": "7%"}, "dielectric constant κ": {"bar": "missed, with an error in a change of 37% (45% among films), against a bar of 15% and 90% for predicting no change", "least_change_taken_as_resolved": "57%"}, "mean bond length": {"bar": "missed, with an error in a change of 2.7% among films, against a bar of 2% and 22% for predicting no change", "least_change_taken_as_resolved": "4%"}, "mean coordination number": {"bar": "missed, with an error in a change of 13% (15% among films), against a bar of 10% and 69% for predicting no change", "least_change_taken_as_resolved": "17%"}}}, "atoms_in_the_cell": {"In": 4, "O": 66, "Si": 6, "Sn": 24}, "density_g_per_cm3": 5.975, "youngs_modulus_gpa": 97.602, "mean_coordination": 5.647, "mean_bond_length_angstrom": 2.033, "formation_energy_ev_per_atom": -1.943, "bulk_modulus_gpa": 91.882, "shear_modulus_gpa": 36.888, "failures": [], "structure_from_the_learned_potential": {"cubic_cell_side_angstrom": 10.816, "positions_angstrom": {"In": [[9.104, 5.881, 5.749], [6.687, 7.778, 7.78], [3.924, 1.441, 6.12], [3.447, 7.235, 2.518]], "O": [[4.244, 1.732, 8.244], [10.379, 2.041, 6.095], [5.817, 7.608, 3.427], [6.344, 6.634, 9.61], [0.247, 1.659, 0.182], [7.955, 10.77, 9.478], [1.509, 10.058, 4.358], [8.183, 2.895, 2.757], [9.913, 7.765, 6.589], [2.524, 2.776, 6.835], [7.969, 0.809, 4.887], [8.413, 2.454, 0.194], [5.033, 10.183, 9.324], [10.045, 4.389, 4.528], [9.183, 10.537, 7.3], [0.163, 4.195, 1.679], [1.551, 4.976, 5.508], [2.327, 8.485, 1.028], [10.65, 1.972, 3.468], [9.689, 6.875, 1.075], [5.033, 2.515, 2.294], [8.204, 6.496, 3.761], [5.899, 3.998, 8.122], [2.375, 0.132, 10.21], [3.942, 10.181, 6.24], [7.953, 3.815, 5.791], [1.218, 5.798, 10.654], [1.104, 9.44, 7.24], [6.542, 0.724, 7.617], [0.152, 7.369, 9.193], [9.811, 9.724, 4.657], [7.768, 8.66, 0.876], [3.689, 5.825, 4.399], [4.068, 5.301, 1.743], [9.462, 0.485, 1.92], [7.121, 6.248, 6.446], [8.565, 2.284, 8.226], [10.359, 9.502, 10.279], [7.879, 9.31, 3.326], [6.084, 1.861, 10.032], [8.839, 5.119, 9.776], [10.177, 4.944, 7.298], [6.973, 0.278, 1.271], [1.828, 0.532, 1.961], [2.665, 2.613, 0.308], [6.079, 4.954, 3.88], [2.289, 7.384, 6.121], [10.745, 9.011, 2.102], [4.372, 10.361, 1.475], [3.114, 8.132, 9.216], [4.884, 7.895, 0.863], [6.423, 4.132, 0.188], [1.366, 4.001, 8.606], [5.489, 10.395, 3.768], [1.605, 6.3, 2.25], [3.541, 8.734, 3.9], [3.304, 1.551, 4.193], [3.818, 5.277, 7.011], [7.177, 9.162, 5.815], [3.691, 4.825, 10.031], [4.918, 3.209, 5.395], [10.716, 7.046, 4.188], [4.883, 7.895, 6.791], [8.353, 8.036, 8.927], [6.899, 6.202, 1.529], [2.348, 3.806, 2.967]], "Si": [[2.905, 5.865, 5.806], [8.152, 0.717, 8.072], [5.496, 0.864, 8.903], [1.788, 1.236, 0.401], [6.714, 6.241, 3.151], [8.174, 10.051, 4.824]], "Sn": [[8.744, 10.417, 0.352], [9.33, 7.891, 2.87], [7.452, 3.435, 9.406], [4.275, 3.809, 3.551], [0.661, 3.48, 6.707], [0.171, 0.011, 3.121], [10.79, 5.372, 9.141], [0.612, 7.796, 0.395], [6.146, 9.413, 2.024], [6.689, 2.305, 1.329], [9.883, 2.537, 1.583], [3.382, 10.694, 3.224], [9.01, 2.533, 4.675], [8.083, 6.884, 10.634], [2.222, 4.447, 0.944], [6.171, 4.51, 6.185], [3.532, 3.716, 8.384], [3.65, 9.437, 10.632], [5.247, 8.908, 5.081], [3.073, 8.818, 7.431], [5.223, 5.763, 0.173], [10.072, 8.974, 8.269], [0.579, 8.556, 5.438], [0.761, 5.031, 3.515]]}}, "structure_relaxed_by_dft": {"cubic_cell_side_angstrom": 10.8, "positions_angstrom": {"In": [[9.09, 5.881, 5.752], [6.672, 7.788, 7.776], [3.915, 1.437, 6.127], [3.447, 7.221, 2.518]], "O": [[4.217, 1.718, 8.254], [10.344, 2.034, 6.084], [5.803, 7.594, 3.42], [6.344, 6.615, 9.583], [0.254, 1.672, 0.159], [7.922, 10.74, 9.443], [1.516, 10.066, 4.357], [8.165, 2.891, 2.736], [9.903, 7.763, 6.578], [2.507, 2.762, 6.824], [7.956, 0.816, 4.874], [8.408, 2.428, 0.171], [5.03, 10.138, 9.288], [10.004, 4.399, 4.5], [9.159, 10.508, 7.27], [0.162, 4.193, 1.664], [1.537, 4.951, 5.508], [2.332, 8.478, 1.031], [10.639, 1.977, 3.456], [9.683, 6.871, 1.08], [5.032, 2.488, 2.312], [8.194, 6.496, 3.767], [5.892, 3.984, 8.122], [2.383, 0.12, 10.173], [3.944, 10.167, 6.248], [7.93, 3.808, 5.79], [1.232, 5.797, 10.641], [1.108, 9.449, 7.243], [6.52, 0.738, 7.593], [0.161, 7.353, 9.17], [9.801, 9.71, 4.64], [7.757, 8.656, 0.859], [3.679, 5.812, 4.408], [4.068, 5.284, 1.743], [9.463, 0.49, 1.898], [7.102, 6.253, 6.443], [8.559, 2.279, 8.213], [10.346, 9.493, 10.263], [7.872, 9.29, 3.323], [6.06, 1.847, 10.027], [8.831, 5.105, 9.77], [10.173, 4.946, 7.293], [6.966, 0.285, 1.276], [1.834, 0.543, 1.938], [2.679, 2.612, 0.27], [6.067, 4.939, 3.863], [2.272, 7.37, 6.128], [10.744, 9.009, 2.095], [4.376, 10.341, 1.471], [3.085, 8.103, 9.213], [4.881, 7.878, 0.84], [6.412, 4.124, 0.198], [1.347, 3.951, 8.636], [5.484, 10.379, 3.768], [1.601, 6.301, 2.258], [3.528, 8.724, 3.899], [3.305, 1.561, 4.192], [3.779, 5.265, 7.038], [7.157, 9.155, 5.814], [3.685, 4.833, 10.013], [4.905, 3.21, 5.407], [10.72, 7.05, 4.183], [4.862, 7.863, 6.785], [8.354, 8.018, 8.911], [6.895, 6.202, 1.52], [2.341, 3.788, 2.963]], "Si": [[2.886, 5.849, 5.814], [8.134, 0.717, 8.037], [5.481, 0.852, 8.892], [1.795, 1.235, 0.375], [6.709, 6.228, 3.144], [8.165, 10.04, 4.825]], "Sn": [[8.725, 10.411, 0.334], [9.336, 7.883, 2.874], [7.436, 3.428, 9.394], [4.267, 3.791, 3.555], [0.651, 3.454, 6.719], [0.182, 0.021, 3.107], [10.782, 5.359, 9.139], [0.621, 7.79, 0.394], [6.148, 9.401, 2.025], [6.678, 2.304, 1.321], [9.868, 2.541, 1.565], [3.383, 10.69, 3.215], [8.986, 2.541, 4.655], [8.078, 6.878, 10.615], [2.23, 4.438, 0.942], [6.159, 4.514, 6.193], [3.51, 3.696, 8.39], [3.654, 9.41, 10.616], [5.229, 8.886, 5.077], [3.07, 8.803, 7.432], [5.217, 5.762, 0.168], [10.067, 8.966, 8.258], [0.588, 8.562, 5.437], [0.762, 5.019, 3.51]]}}, "run_times": ["melt and quench on the learned potential PET-MAD-S 1.6 (with VASP's single points, to correct its pressure), 6 runs (100 to 101 atoms): 2,789 to 4,603 s each on 16 vCPUs (AMD EPYC).", "r²SCAN+rVV10 relaxation in VASP, 6 runs (100 to 101 atoms): 429 to 1,326 s each on 16 vCPUs (AMD EPYC).", "r²SCAN response to a field in VASP, 4 runs (100 to 101 atoms): 2,892 to 4,892 s each on 16 vCPUs (AMD EPYC).", "r²SCAN+rVV10 force constants in VASP, 4 runs (100 to 101 atoms): 983 to 1,268 s each on 16 vCPUs (AMD EPYC).", "r²SCAN+rVV10 elastic constants in VASP, 6 runs (100 to 101 atoms): 1,216 to 2,494 s each on 16 vCPUs (AMD EPYC, Intel Xeon).", "HSE06 levels in VASP, 4 runs (100 to 101 atoms): 213 to 345 s each on 16 vCPUs (AMD EPYC, Intel Xeon).", "r²SCAN optical spectrum in VASP, 4 runs (100 to 101 atoms): 1,172 to 2,392 s each on 16 vCPUs (AMD EPYC, Intel Xeon)."]}